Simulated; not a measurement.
{"formula": "BaSm2ZnO5", "space_group": "Pnma", "property": "relaxed structure and ground state", "method": {"name": "PBE", "program": "our DFT code", "in_general": "The crystal is relaxed with density functional theory in our DFT code, a plane-wave PAW code, using PBE, a GGA functional, with spin. DFT starts from a learned potential's guess (PET-MAD or PET-OMat) where that lies near the starting structure, and from the starting structure too where the guess goes far. A few collinear magnetic orders are tried wherever a moment survives, and the relaxation keeps the starting symmetry unless such an order lowers it. All this is at 0 K, for perfectly ordered crystals, without zero-point energy, spin–orbit coupling, a Hubbard U or long-range dispersion forces.", "caveats": ["Holding 4f in the core can leave false steps in formation energy against La and Lu, which keep it in the valence. We haven't measured them in PBE. A frozen 4f shell overstates the lanthanides' contraction. In our r²SCAN tests against measured cells, insulators' volumes were typically 2% too large with Pr or Nd and 1 to 2% too small with Dy to Tm, against 0.5% too large with Y, La or Lu.", "Our PAW files hold the 4f electrons of Sm in the core, as those of a trivalent ion, so its 4f moments and levels are left out unless a method treats that shell by name."]}, "notes": ["Sm is calculated as trivalent, with its 4f electrons held in the core, so their moment and levels are left out. Its PAW file is pslibrary's, regenerated by Quantum ESPRESSO 7.5's atomic code with an added f projector that was set by agreement with VASP.", "Holding 4f in the core can leave false steps in formation energy against La and Lu, which keep it in the valence. We haven't measured them in PBE. A frozen 4f shell overstates the lanthanides' contraction. In our r²SCAN tests against measured cells, insulators' volumes were typically 2% too large with Pr or Nd and 1 to 2% too small with Dy to Tm, against 0.5% too large with Y, La or Lu."], "values": {"volume_Å3_per_atom": 14.95, "density_g_per_cm3": 7.2, "formation_energy_eV_per_atom": -2.785, "band_gap_eV": 3.02, "least_direct_gap_eV": 3.02, "magnetic_order_without_4f_moments": "none"}, "structure": {"cell": {"a": 12.648, "b": 5.847, "c": 7.278}, "sites": [["Ba", "4c", 0.0992, 0.25, 0.0772], ["Sm", "4c", 0.2078, 0.25, 0.6169], ["Sm", "4c", 0.4252, 0.25, 0.8984], ["Zn", "4c", 0.3504, 0.25, 0.3081], ["O", "4c", 0.4023, 0.25, 0.567], ["O", "8d", 0.0658, 0.5054, 0.6664], ["O", "8d", 0.2241, 0.0041, 0.3519]], "relaxed_in": "PBE", "starting_structure": "a measured one from the Crystallography Open Database", "before_relaxation": {"space_group": "Pnma", "cell": {"a": 12.588, "b": 5.812, "c": 7.204}, "sites": [["Ba", "4c", 0.0988, 0.25, 0.0754], ["Sm", "4c", 0.208, 0.25, 0.6186], ["Sm", "4c", 0.425, 0.25, 0.8965], ["Zn", "4c", 0.3501, 0.25, 0.311], ["O", "4c", 0.4004, 0.25, 0.5663], ["O", "8d", 0.0708, 0.5226, 0.6692], ["O", "8d", 0.2174, 0.002, 0.3566]]}}, "measured": ["Measured at an unlisted temperature: a = 12.588 Å, b = 5.812 Å and c = 7.204 Å (Kaduk et al., Journal of Research of the National Institute of Standards and Technology, 1999; COD 1521347). The relaxed volume is 2.1% larger. In the measured cell, the relaxed fractional coordinates put every atom within 0.12 Å of its measured place."], "notes_on_the_results": {"notes": ["Relaxed BaSm₂ZnO₅: space group Pnma, 36 atoms in the primitive cell, 14.95 Å³ per atom, 7.20 g/cm³", "Neighbours: Ba has 11 O at 2.70 to 3.37 Å and 1 Zn at 3.26 Å. Sm1 and Sm2 have 7 O at 2.36 to 2.49 Å and 1 Zn at 2.88 to 3.13 Å. Zn has 5 O (1 at 2.00, 2 at 2.06 and 2 at 2.17 Å) and 2 Sm at 2.88 and 3.13 Å [ZnO₅ square pyramid]. O1 has 1 Zn at 2.00 Å, 2 Sm at 2.43 and 2.49 Å and 3 Ba (1 at 2.70 and 2 at 2.92 Å). O2 and O3 have 1 Zn at 2.06 to 2.17 Å, 3 Sm at 2.36 to 2.43 Å and 2 Ba at 2.93 to 3.37 Å. The shortest Sm–Sm distance is 3.43 Å and Ba–Sm 3.62 Å.", "Formation energy: −2.785 eV per atom, from bcc Ba (space group Im-3m), rhombohedral Sm (space group R-3m), hcp Zn (space group P6_3/mmc) and O₂ molecules.", "Magnetism: no moments survive from a start with parallel spins. Sm's 4f moment is left out, since its 4f electrons are held in the core.", "Band gap (PBE): 3.02 eV, direct, at Γ."]}, "run_times": {"this_calculation": ["The learned potential PET-OMat, first guess at the structure, which DFT may not use (36 atoms): 8 s on 4 vCPUs (Intel Xeon).", "Our DFT code, PBE single point (36 atoms, 16 k-points, spin-polarised): 36 s on 4 vCPUs (AMD EPYC).", "Our DFT code, PBE single point (36 atoms, 105 k-points): 12 s on 16 vCPUs (AMD EPYC).", "Our DFT code, PBE relaxation (36 atoms, 16 k-points, 7 steps): 1.9 min on 4 vCPUs (AMD EPYC).", "Our DFT code, PBE single point with band energies (36 atoms, 16 k-points, bands at 58 k-points): 19 s on 16 vCPUs (AMD EPYC).", "Our DFT code, PBE single point with band energies, 3 runs (36 atoms, 16 k-points): from 20 s (bands at 6 k-points) to 29 s (bands at 15 k-points) on 4 vCPUs (AMD EPYC), summing to 73 s.", "Together these used 24 vCPU-minutes."]}}